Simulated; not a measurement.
{"formula": "Pt8Zn2Ge", "space_group": "C2/m", "property": "optical response and colour of a metal", "method": {"name": "r²SCAN", "program": "dft", "known_error": "In our tests on 21 metals, its reflectance near 633 nm missed the measured one by 4 percentage points in the median, but by 19 to 28 in copper, TiN and AuAl₂, and in an earlier test by 38 in VN."}, "notes": ["The spectrum is that of independent particles, without local fields or spin–orbit coupling. The free electrons' damping isn't calculated, but taken as 0.1 eV. The transitions between bands are smeared by 0.1 eV, and their lifetimes, which would smooth peaks and dips, are left out.", "A reflectance is a flat surface's at normal incidence, and the colour is that of its mirror reflection in daylight. They and ε are means over polarisations. The film is free-standing and has that mean ε, and the sunlight is AM1.5G. The sphere is far smaller than the wavelength, and a value for a range is a mean over photon energy.", "The lowest plasmon is taken as the first energy at which ε₁ rises through zero with an ε₂ under 2, or under 5 if that zero is sharp. The strongest peak of energy loss can lie far higher. Over 8 eV ε₁ often grazes zero, so the plasmon can be many eV wide, and another zero could have counted. Its energy hasn't been tested against measurement."], "values": {"unscreened_plasma_energy_of_free_electrons_eV": 3.74, "least_unscreened_plasma_energy_over_polarisations_eV": 3.53, "polarisation_of_plasmon_and_onset": "in the direction in which the crystal conducts best", "lowest_plasmon_eV": 22.33, "interband_onset_eV": null, "reflectance_percent": {"450 nm": 57, "550 nm": 60, "633 nm": 62, "650 nm": 63}, "permittivity_at_633_nm": {"ε1": -6.7, "ε2": 25}, "interband_ε2": {"0.5 eV": 96, "0.75 eV": 60, "1 eV": 50, "1.25 eV": 37, "1.5 eV": 32, "2 eV": 24, "3 eV": 14, "5 eV": 6.6}, "plasmonic_quality_−ε1/ε2_at_633_nm": 0.27, "colour_CIELAB": {"L*": 82, "a*": 0, "b*": 3, "C*": 4}, "sunlight_absorbed_by_an_opaque_piece_percent": 36, "daylight_through_a_10_nm_film_percent": 20, "width_of_hyperbolic_range_eV": 0.0, "absorption_of_a_small_sphere_in_water_um2_per_um3": {"400 to 700 nm": 15, "700 to 1350 nm": 4.0}, "mean_interband_ε2_from_800_to_2500_nm": 51}, "structure": {"cell": {"a": 14.011, "b": 4.104, "c": 5.885, "beta": 102.15}, "sites": [["Pt", "4i", 0.0917, 0, 0.4451], ["Pt", "4i", 0.1685, 0, 0.9223], ["Pt", "4i", 0.341, 0, 0.7774], ["Pt", "4i", 0.4612, 0, 0.2577], ["Zn", "4i", 0.2805, 0, 0.3407], ["Ge", "2a", 0, 0, 0]], "relaxed_in": "r²SCAN", "starting_structure": "a calculated one from the Alexandria database"}, "ground_state": {"method": "r²SCAN", "program": "dft", "energy_above_hull_meV_per_atom": 93, "magnetic_order": "none"}, "notes_on_the_results": {"notes": ["The free electrons' plasma energy is 3.74 eV (4.0 at 11° from c, 3.7 along b and 3.5 at 23° from a). The plasmon is given for light polarised in the direction in which the crystal conducts best. That polarisation's ε₁ first rises through zero at 5.03 eV, but with an ε₂ of 6.6 that is too damped to count as a plasmon. The lowest zero that is sharp, or has little loss, is the plasmon at 22.33 eV.", "For light polarised in the direction in which the crystal conducts best, the ε₂ of the transitions between bands is already over 1 at 0.3 eV, the lowest energy that is looked at, so no onset is given. A clear window, in which it stays under 1 just above the plasmon, is looked for only where the plasmon lies under 5 eV.", "At 633 nm, depending on the polarisation, the reflectance runs from 60 to 64%, a contrast of 4 points.", "The absorption of a small sphere of it in water has no strong, clear peak between 0.5 and 5 eV, but rises to 64 μm² per μm³ by 5 eV. The sphere's plasmon needs ε₁ near −3.5 and a small ε₂.", "From 6.46 eV to 7.75 eV, ε₁ is negative for one polarisation and positive for another, and that is the widest of several such stretches. But to count as hyperbolic it has to be larger in size than ε₂ in both, and no such range is 0.05 eV wide. Within that stretch it comes nearest at 7.57 eV, where ε is −0.24 + 6.3i at 12° from c and 0.21 + 5.7i at 24° from a."]}, "run_times": {"this_property": ["r²SCAN single point with independent-particle optics (11 atoms, 405 k-points, 184 bands, k·p interpolation between the k-points): 76 s on 16 vCPUs (AMD EPYC)."]}}